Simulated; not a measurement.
{"formula": "Sc2CuSi2", "space_group": "C2/m", "property": "magnetic ground state among collinear orders", "method": {"name": "r²SCAN", "program": "dft", "known_error": "On metals with no moment on V to Ni or in an f shell in our tests, it told rightly whether a magnet has a net moment or is an antiferromagnet in 4 of 7, gave moments to 7 of 18 that have no magnetic order, and made weak magnets' moments several times too large. Its competing phases and elements may have used any of our builds. Put on one zero, their energies agreed within 0.13 meV per atom in nine of ten, but about one magnetic run in fifty ended in another state."}, "notes": ["The moments are spins alone, and a site's is that within a sphere whose radius is about 0.4 of its atom's shortest bond.", "A label such as Sc1 counts that element's sites, in the structure's order."], "caution": "Some of these results are doubtful; see the notes after them.", "structure": {"cell": {"a": 9.858, "b": 3.997, "c": 9.504, "beta": 118.02}, "sites": [["Sc", "4i", 0.0026, 0, 0.3244], ["Sc", "4i", 0.1856, 0, 0.0997], ["Cu", "4i", 0.278, 0, 0.6425], ["Si", "4i", 0.3612, 0, 0.4311], ["Si", "4i", 0.4794, 0, 0.1159]], "relaxed_in": "r²SCAN", "starting_structure": "a calculated one from the Alexandria database"}, "values": {"magnetic_order": "ferromagnetic", "kind_of_order_is_decided_in_this_method": false, "net_moment_μB_per_formula_unit": 0.42, "magnetisation_T": 0.059, "site_moments_μB": {"Sc1": 0.05, "Sc2": 0.14}, "spin_polarisation_at_fermi_level_percent": -36, "list_of_orders": [{"order": "parallel spins", "energy_meV_per_magnetic_atom": 0}, {"order": "no moments", "energy_meV_per_magnetic_atom": 3.1}]}, "ground_state": {"method": "r²SCAN", "program": "dft", "energy_above_hull_meV_per_atom": 21}, "notes_on_the_results": {"notes": ["By their coarse meshes of k-points, the list's energies can be several meV off.", "The polarisation is averaged over about 0.1 eV, and is negative since it favours the minority spin.", "The magnetic order is undecided, since a rougher run with opposed spins, which are slight within the atomic spheres, ended near or below parallel spins and wasn't followed up. The values are for the lowest of the other states. DFT often gives a metal weak moments that the real one lacks, so this one's may not be real.", "No state is clearly lower than this one, of those found from seven collinear starts. The list's distances and energies, per magnetic atom, are from rougher runs with fewer k-points, on the structure relaxed from parallel spins. With the two compared states relaxed and with the full k-points, the best other state lies 4.2 meV per magnetic atom higher. One rougher run, whose opposed spins are slight within the atomic spheres, ended 0.2 meV per magnetic atom below parallel spins, and isn't counted among the other states. So parallel spins may lead by less or not at all. The atoms that count as magnetic here are half of the Sc."]}}